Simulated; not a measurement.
{"formula": "RbKSiSeS2", "space_group": "C2/m", "property": "orbital make-up of the electronic states", "method": {"name": "r²SCAN+rVV10, with Löwdin's projections of the states", "program": "our DFT code", "known_error": "In our tests on 61 crystals, our DFT code and VASP agreed within 0.05 eV on a centre and 1 point on a share nine times in ten, but another choice of orbitals often changes a share by 10 to 60% of itself, and typically moves a centre by 0.1 eV, or by 0.3 for an early metal's d and 0.7 for a metal's p."}, "notes": ["Our DFT code projects the states on free atoms' orbitals, made orthogonal by Löwdin's method, and our own script averages over energy, so counts and shares are approximate.", "A shell's centre is the mean energy of the middle 80% of its filled states, over all its element's atoms, and its marks are the means around their 10% and 90% points. Its count includes its share of the bonds, so a formally empty shell has one too.", "Energies are from the valence-band top, and states are counted down to −17 eV. A shell may have gaps between its marks, so its centre is a mean and needn't be a level. Weight in a distant band can pull a mark far out, and the centre too.", "The shares of the highest filled and the lowest empty state are means over any states that are degenerate with them. Those within 0.3 eV can differ, since a flatter band nearby can outweigh that state.", "These states are calculated without spin–orbit coupling, which would split Rb 4p and Se 4p.", "The remaining notes are on the crystal's structure and ground state.", "The gap in r²SCAN+rVV10 is typically 20 to 30% too narrow, by our tests."], "caution": "Some of these results are doubtful; see the notes after them.", "values": {"filled_shells": {"Rb 4p": {"electrons_per_atom": 6.0, "centre_eV": -10.23, "lower_mark_eV": -10.3, "upper_mark_eV": -10.1}, "K 3p": {"electrons_per_atom": 6.0, "centre_eV": -13.02, "lower_mark_eV": -13.2, "upper_mark_eV": -12.7}, "Si 3p": {"electrons_per_atom": 2.2, "centre_eV": null, "lower_mark_eV": null, "upper_mark_eV": -2.5}, "Se 4p": {"electrons_per_atom": 4.9, "centre_eV": -1.13, "lower_mark_eV": -3.8, "upper_mark_eV": -0.2}, "S 3p": {"electrons_per_atom": 4.9, "centre_eV": -2.2, "lower_mark_eV": -5.4, "upper_mark_eV": -0.6}}, "shares_within_0.3_eV_of_the_valence_band_top_percent": {"Se 4p": 68, "S 3p": 28, "the rest": 3}, "shares_within_0.3_eV_of_the_conduction_band_bottom_percent": {"S 3p": 23, "Si 3p": 16, "Se 4p": 5, "the rest": 56}, "shares_of_the_highest_filled_state_percent": {"Se 4p": 84, "S 3p": 15, "the rest": 1}, "shares_of_the_lowest_empty_state_percent": {"S 3p": 21, "Si 3p": 16, "Se 4p": 4, "the rest": 59}}, "structure": {"cell": {"a": 13.199, "b": 6.767, "c": 9.619, "beta": 126.49}, "sites": [["Rb", "4i", 0.2076, 0, 0.8265], ["K", "4i", 0.4219, 0, 0.6346], ["Si", "4i", 0.1187, 0, 0.1804], ["Se", "4i", 0.113, 0, 0.4061], ["S", "4g", 0, 0.2396, 0], ["S", "4i", 0.2951, 0, 0.2317]], "relaxed_in": "r²SCAN+rVV10", "starting_structure": "a calculated one from the Open Quantum Materials Database"}, "ground_state": {"method": "r²SCAN+rVV10", "program": "our DFT code", "energy_above_hull_meV_per_atom": 0, "magnetic_order": "none"}, "notes_on_the_results": {"notes": ["Part of Si 3p lies far down, among the s bands, which pull its lower mark down to −12.8 eV, and can pull its centre too, which comes out at −6.30 eV, so neither is given as a value.", "The highest energy at which Rb 4p holds most of the states is −10.08 eV, and the next band begins 3.15 eV above that. The highest energy at which K 3p holds most of the states is −12.93 eV, and the next band begins 0.15 eV above that.", "The rest of the states lies in shells that aren't named, such as most elements' outer s, or in no orbital, as between the atoms. At the conduction-band bottom it is so large that the named shells are a poor description. Most metals' empty p shells aren't projected on, so their neighbours' counts and shares take in part of that weight."]}, "run_times": {"this_property": ["Our DFT code, r²SCAN+rVV10 single point with density of states (12 atoms, 5×5×5 k-mesh, 10×10×10 k-mesh for the density of states): 35 s on 16 vCPUs (AMD EPYC)."]}}